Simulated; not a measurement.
{"formula": "Pb2ZrTiO6", "space_group": "R3m", "property": "a dopant's or impurity's charge states, levels and formation energy", "of": {"defect": "Pd on Zr's site"}, "series": ["Guests on Zr's site in Pb2ZrTiO6 (R3m)", "Pd on Zr's site in different crystals"], "results": {"r²SCAN": {"method": {"name": "r²SCAN supercell at one k-point, searched from several starting structures in PBEsol, corrected for its size, and set against HSE06's band edges, with the energies of the states that are stable or nearly so from a larger supercell of 130 atoms", "program": "VASP 6.6.1 for the supercells and the alignment of the band edges, and our DFT code for the host's permittivities, gap in HSE06 and competing phases, with our own scripts for the search, the relaxations and the size correction", "known_error": "As it's run here, against 33 measured levels of 4d and 5d metals on a site (21 in Si or Ge), this method was 0.18 eV off on average, or 14% of the gap (35% at worst), and mostly too high, where guessing mid-gap is 26% off. Any that it didn't find in the gap (5) count as at its edge. That passed our mark. The tests of the method as it's run here weren't blind: the calculation, and our rules for which values count, were refined after results on those cases had been seen, though nothing was fitted to them. Formation energies were checked only for 8 interstitial 3d metals in Si, and were 0.43 eV (16%) from measured ones on average, and mostly too low.", "formation_energies": "They are VASP's, all lowered by 0.11 eV, which is our DFT code's difference from it on single points at a charge of −2, each with its own elements. That is because VASP's PAW files here are lighter. At a charge of +5 the shifted energy still lies about 0.12 eV above our DFT code's."}, "values": {"host_band_gap_in_HSE06_eV": 3.88, "stable_charges": null, "transition_levels": [{"charges": "+5/0", "above_valence_band_eV": null, "below_conduction_band_eV": null}, {"charges": "0/-2", "above_valence_band_eV": 1.8, "below_conduction_band_eV": 2.08}, {"charges": "-2/-4", "above_valence_band_eV": 2.29, "below_conduction_band_eV": 1.59}], "formation_energy_with_fermi_level_at_valence_band_top_eV": {"+5": null, "0": 0.88, "-1": 2.72, "-2": 4.49, "-3": 6.85, "-4": 9.07}, "formation_energy_with_fermi_level_in_mid_gap_eV": 0.61, "growth_for_these_energies": {"favours_the_defect": "most", "chemical_potentials_from_elements_at_0_K_eV": {"Pd": -0.15, "Zr": -9.04}, "in_equilibrium_with": ["the phases into which the crystal would decompose, in its place", "O₂ gas at 1000 K and 1 bar", "solid PbPd₆O₈ (structure by analogy)", "solid PbO from the Materials Project", "solid ZrO₂ from the Materials Project"]}, "unpaired_electrons": {"+5": 1, "0": 0, "-2": 2, "-4": 0}, "capture_of_a_carrier": {"charge_before": 0, "captures": "electron", "zero_phonon_line_eV": 2.04, "relaxation_energy_eV": 1.21, "mean_phonon_energy_meV": 63, "huang_rhys_factor": null, "classical_barrier_to_nonradiative_capture_eV": 0.14, "emission_peak_if_radiative_eV": 0.83, "emission_width_at_300_K_eV": 0.71}}, "bader_charges": {"method": "Bader's partition of r²SCAN's density in our DFT code, on VASP's structures and spins, in units of e. They are usually much smaller than formal charges.", "by_the_cell's_charge": {"+5": {"guest": 1.53, "atom_that_it_replaces": 2.64, "nearest_neighbours": [{"element": "O", "count": 6, "mean_charge": -1.03, "in_the_perfect_crystal": -1.3}]}, "0": {"guest": 1.5, "atom_that_it_replaces": 2.64, "nearest_neighbours": [{"element": "O", "count": 6, "mean_charge": -1.14, "in_the_perfect_crystal": -1.3}]}, "−2": {"guest": 1.06, "atom_that_it_replaces": 2.64, "nearest_neighbours": [{"element": "O", "count": 6, "mean_charge": -1.22, "in_the_perfect_crystal": -1.3}]}, "−4": {"guest": 0.2, "atom_that_it_replaces": 2.64, "nearest_neighbours": [{"element": "O", "count": 2, "mean_charge": -1.19, "in_the_perfect_crystal": -1.31}]}}}, "second_code": {"method": "Our DFT code repeated the stable states in r²SCAN as single points on VASP's structures and spins, with its own PAW files and its own energies of the elements. It then searched each for a lower electronic state, with the spin free and the atoms held. The structures, the band edges, any change in a larger supercell and any hydrogen-like estimate are taken from the first calculation, so those aren't checked.", "levels_above_valence_band": {"(0/−2)": {"VASP_eV": 1.8, "dft_eV": 1.79, "difference_as_percent_of_the_gap": -0.3}, "(−2/−4)": {"VASP_eV": 2.29, "dft_eV": 2.29, "difference_as_percent_of_the_gap": -0.1}}, "formation_energy_from_the_elements_in_mid_gap": {"VASP_eV": 9.6, "dft_eV": 9.49, "difference_as_percent": -1.1}, "search_by_charge": {"+5": "It found no state more than 0.05 eV lower.", "0": "It found no state more than 0.05 eV lower.", "−2": "It found no state more than 0.05 eV lower.", "−4": "It found no state more than 0.05 eV lower."}}}, "HSE06": {"method": {"name": "HSE06 supercell at one k-point, with the atoms relaxed from where r²SCAN left them after a search in PBEsol, and corrected for its size, with r²SCAN's changes of energy in a larger supercell of 130 atoms", "program": "Our DFT code, after the semilocal runs in VASP 6.6.1, with our own scripts for the search, the relaxations and the size correction", "known_error": "As it's run here, against 33 measured levels of 4d and 5d metals on a site (21 in Si or Ge), this method was 0.12 eV off on average, or 10% of the gap (32% at worst), and mostly too high, where guessing mid-gap is 26% off. Any that it didn't find in the gap (6) count as at its edge. That passed our mark. The tests of the method as it's run here weren't blind: the calculation, and our rules for which values count, were refined after results on those cases had been seen, though nothing was fitted to them."}, "values": {"stable_charges": null, "transition_levels": null}}, "DD-RSH-CAM": {"method": {"name": "DD-RSH-CAM supercell at one k-point, with the atoms relaxed from where r²SCAN left them after a search in PBEsol, and corrected for its size, with r²SCAN's changes of energy in a larger supercell of 130 atoms", "program": "Our DFT code, after the semilocal runs in VASP 6.6.1, with our own scripts for the search, the relaxations and the size correction", "known_error": "As it's run here, against 31 measured levels of 4d and 5d metals on a site (21 in Si or Ge), this method was 0.17 eV off on average, or 13% of the gap (32% at worst), and mostly too high, where guessing mid-gap is 25% off. Any that it didn't find in the gap (6) count as at its edge. That passed our mark. It gave no value for 2 more. The tests of the method as it's run here weren't blind: the calculation, and our rules for which values count, were refined after results on those cases had been seen, though nothing was fitted to them."}, "values": {"host_band_gap_eV": 4.42, "stable_charges": null, "transition_levels": [{"charges": "+5/0", "above_valence_band_eV": null, "below_conduction_band_eV": null}, {"charges": "0/-2", "above_valence_band_eV": 1.44, "below_conduction_band_eV": 2.97}, {"charges": "-2/-3", "above_valence_band_eV": 2.54, "below_conduction_band_eV": 1.88}, {"charges": "-3/-4", "above_valence_band_eV": 2.92, "below_conduction_band_eV": 1.5}], "capture_of_a_carrier": {"charge_before": -3, "captures": "hole", "zero_phonon_line_eV": 2.54, "relaxation_energy_eV": 2.05, "mean_phonon_energy_meV": null, "huang_rhys_factor": null, "classical_barrier_to_nonradiative_capture_eV": null, "emission_peak_if_radiative_eV": null, "emission_width_at_300_K_eV": null}}}}, "formation_energy_from_the_elements_in_mid_gap": {"about": "The guest comes from its element at 0 K, and any atom that it replaces returns to its own, so no compound limits their chemical potentials. The Fermi level is in the middle of HSE06's gap, and each method has its own lowest charge there. The elements have r²SCAN's structures and magnetic orders in each method, but for weak moments and moves worth under 0.05 eV, and any change that r²SCAN found in a larger supercell is added in each. Unless it's noted otherwise, the r²SCAN and rev-vdW-DF2 values are VASP's, shifted by our DFT code's difference from it on single points in r²SCAN. The HSE06 value comes from the same code and supercells as its levels, with no dispersion forces. The rev-vdW-DF2 value comes from single points in VASP on r²SCAN's structures and spins, at each charge within 0.5 eV of the lowest in r²SCAN. HSE06's and rev-vdW-DF2's formation energies haven't been checked against measurements.", "r²SCAN": {"program": "VASP, shifted towards our DFT code", "charge": -2, "energy_eV": 9.49}, "HSE06": {"no_value": "It isn't settled in this method."}, "rev-vdW-DF2": {"program": "VASP, shifted towards our DFT code", "charge": -2, "energy_eV": 9.29}, "agreement": {"on_the_sign": "they agree", "spread_eV": 0.2, "spread_as_percent_of_the_mean_size": 2}}, "explaining_quantities": {"about": "These are for the first supercell, and the charges that came out stable, except those whose energy is only an estimate. Each functional relaxes from the last one's structure, and stops once it's predicted to gain under 8 meV more (16 in r²SCAN, after its first step), so distances may be a few hundredths of an Å off its own minimum, or still the last one's. One k-point can split bonds that should be equal, by as much as 6% for a soft centre in a narrow gap, and so a splitting of that size doesn't show a real distortion. A guest's move off its site may be false too. Orbitals are Kohn–Sham ones at the supercell's one k-point, which misses the band edges, and count from that functional's own valence-band top with no correction for the cell's charge, so they aren't transition levels. The nearest atoms needn't all be bonded.", "host_band_edges_on_r²SCAN's_structure_with_the_mean_potentials_aligned": {"r²SCAN": {"valence_band_top_eV": 0.0, "conduction_band_bottom_eV": 2.99}, "HSE06": {"valence_band_top_eV": -0.43, "conduction_band_bottom_eV": 3.45}}, "host_static_permittivity_in_r²SCAN_principal_values": [30.0, 177.4, 177.4], "r²SCAN": {"moments_and_shares": "within VASP's atomic spheres", "nearest_atoms_of_the_replaced_atom_Å": {"O": [2.02, 2.02, 2.02, 2.19, 2.19, 2.2]}, "by_charge": {"+5": {"is_settled": false, "nearest_atoms_Å": {"O": [1.96, 1.99, 2.0, 2.03, 2.04, 2.05]}, "guest_off_its_site_Å": 0.18, "largest_move_of_a_host_atom_Å": 0.68, "the_cell's_moment_μB": 1, "moment_on_the_guest_μB": 0.02, "highest_filled_orbital": {"eV": -0.01, "percent_on_the_guest": 11}, "lowest_empty_orbital": {"percent_on_the_guest": 4}}, "0": {"is_settled": false, "nearest_atoms_Å": {"O": [1.97, 1.98, 1.98, 2.03, 2.05, 2.05]}, "guest_off_its_site_Å": 0.23, "largest_move_of_a_host_atom_Å": 0.4, "the_cell's_moment_μB": 0, "highest_filled_orbital": {"eV": 0.02, "percent_on_the_guest": 14}, "lowest_empty_orbital": {"eV": 2.07, "percent_on_the_guest": 47}}, "-2": {"is_settled": false, "nearest_atoms_Å": {"O": [2.16, 2.16, 2.16, 2.21, 2.23, 2.26]}, "guest_off_its_site_Å": 0.12, "largest_move_of_a_host_atom_Å": 0.42, "the_cell's_moment_μB": 2, "moment_on_the_guest_μB": 1.32, "highest_filled_orbital": {"eV": 0.88, "percent_on_the_guest": 49}, "lowest_empty_orbital": {"eV": 2.41, "percent_on_the_guest": 59}}, "-4": {"is_settled": false, "nearest_atoms_Å": {"O": [1.99, 2.02, 2.43, 2.86], "Pb": [2.66, 2.8]}, "guest_off_its_site_Å": 1.17, "largest_move_of_a_host_atom_Å": 0.79, "the_cell's_moment_μB": 0, "highest_filled_orbital": {"eV": 1.42, "percent_on_the_guest": 49}, "lowest_empty_orbital": {"eV": 3.12, "percent_on_the_guest": 0}}}}, "DD-RSH-CAM": {"moments_and_shares": "Hirshfeld's and Voronoi's, in our DFT code", "nearest_atoms_of_the_replaced_atom_Å": {"O": [2.0, 2.0, 2.01, 2.22, 2.22, 2.23]}, "by_charge": {"+5": {"is_settled": false, "nearest_atoms_Å": {"O": [1.92, 1.96, 1.98, 2.02, 2.03, 2.04]}, "guest_off_its_site_Å": 0.21, "largest_move_of_a_host_atom_Å": 0.75, "the_cell's_moment_μB": 1, "moment_on_the_guest_μB": -0.01, "highest_filled_orbital": {"eV": -0.03, "percent_on_the_guest": 1}, "lowest_empty_orbital": {"eV": 1.99, "percent_on_the_guest": 1}}, "0": {"is_settled": false, "nearest_atoms_Å": {"O": [1.93, 1.94, 1.94, 2.04, 2.05, 2.06]}, "guest_off_its_site_Å": 0.28, "largest_move_of_a_host_atom_Å": 0.44, "the_cell's_moment_μB": 0, "highest_filled_orbital": {"eV": -0.08, "percent_on_the_guest": 2}, "lowest_empty_orbital": {"eV": 3.65, "percent_on_the_guest": 42}}, "-2": {"is_settled": false, "nearest_atoms_Å": {"O": [2.17, 2.17, 2.17, 2.23, 2.26, 2.28]}, "guest_off_its_site_Å": 0.1, "largest_move_of_a_host_atom_Å": 0.44, "the_cell's_moment_μB": 2, "moment_on_the_guest_μB": 1.47, "highest_filled_orbital": {"eV": -0.23, "percent_on_the_guest": 2}, "lowest_empty_orbital": {"eV": 4.19, "percent_on_the_guest": 53}}, "-3": {"is_settled": false, "nearest_atoms_Å": {"O": [1.98, 1.99, 2.43, 2.81], "Pb": [2.91, 3.02]}, "guest_off_its_site_Å": 1.15, "largest_move_of_a_host_atom_Å": 0.56, "the_cell's_moment_μB": 1, "moment_on_the_guest_μB": 0.7, "highest_filled_orbital": {"eV": 0.86, "percent_on_the_guest": 43}, "lowest_empty_orbital": {"eV": 3.75, "percent_on_the_guest": 44}}, "-4": {"is_settled": false, "nearest_atoms_Å": {"O": [1.97, 2.0, 2.5, 2.98], "Pb": [2.62, 2.89]}, "guest_off_its_site_Å": 1.19, "largest_move_of_a_host_atom_Å": 0.72, "the_cell's_moment_μB": 0, "highest_filled_orbital": {"eV": 1.64, "percent_on_the_guest": 45}, "lowest_empty_orbital": {"eV": 4.75, "percent_on_the_guest": 0}}}}}, "structure": {"host": {"relaxed_in": "r²SCAN", "relaxed_by": "our DFT code", "cell": {"a": 5.734, "c": 14.243}, "sites": [["Pb", "3a", 0, 0, 0], ["Pb", "3a", 0, 0, 0.4975], ["Zr", "3a", 0, 0, 0.7297], ["Ti", "3a", 0, 0, 0.2297], ["O", "9b", 0.1667, 0.8333, 0.2936], ["O", "9b", 0.1768, 0.8232, 0.7988]], "starting_structure": "a calculated one from the Materials Project"}, "defect_in_r²SCAN": {"supercell_vectors_Å": [[5.734, -6.621, -4.748], [-2.867, 8.276, -4.748], [5.734, 6.621, 4.748]], "the_16_nearest_atoms_from_the_guest_by_charge_Å": {"+5, not settled": [["O", 0.05, 1.69, 0.99], ["O", 1.25, -0.87, 1.28], ["O", -1.71, -0.29, 1.01], ["O", -1.13, 0.83, -1.47], ["O", 0.14, -1.74, -1.06], ["O", 1.69, 0.34, -1.1], ["Pb", 2.43, -1.73, -0.52], ["Pb", 0.35, -0.03, -3.1], ["Pb", -2.78, -1.42, -0.9], ["Pb", 2.66, 1.42, 1.32], ["Pb", 0.1, 3.24, -0.88], ["Pb", -2.3, 1.71, 1.79], ["Pb", 0.01, -3.26, 1.51], ["Pb", 0.19, -0.08, 3.8], ["Ti", -2.82, 1.7, -2.33], ["Ti", -0.01, -3.39, -2.36]], "0, not settled": [["O", -1.4, -0.83, 1.11], ["O", 0.02, 1.62, 1.13], ["O", 1.42, -0.83, 1.1], ["O", -0.01, -1.62, -1.22], ["O", -1.47, 0.82, -1.16], ["O", 1.45, 0.84, -1.18], ["Pb", 0.02, -0.24, -3.19], ["Pb", 0.01, 3.18, -0.69], ["Pb", -2.78, -1.54, -0.72], ["Pb", 2.55, 1.45, 1.55], ["Pb", 2.77, -1.67, -0.72], ["Pb", -0.03, -2.94, 1.54], ["Pb", -2.6, 1.52, 1.59], ["Ti", 2.88, 1.61, -2.17], ["Ti", -2.85, 1.7, -2.15], ["Pb", -0.03, 0.04, 4.01]], "-2, not settled": [["O", 0.26, 1.83, 1.12], ["O", -1.67, -0.76, 1.14], ["O", 1.57, -0.96, 1.13], ["O", -1.37, 0.96, -1.44], ["O", 0.04, -1.74, -1.39], ["O", 1.65, 0.72, -1.38], ["Pb", 0.08, -0.05, -3.16], ["Pb", 2.7, -1.61, -0.86], ["Pb", -2.77, -1.52, -0.81], ["Pb", 0.1, 3.19, -0.8], ["Pb", 2.61, 1.44, 1.4], ["Pb", 0.22, -3.12, 1.45], ["Pb", -2.74, 1.65, 1.49], ["Pb", 0.1, 0.03, 3.89], ["Ti", -2.76, -1.64, 2.45], ["Ti", -2.82, 1.71, -2.33]], "-4, not settled": [["O", -1.99, 0.03, -0.02], ["O", 2.01, -0.22, -0.05], ["O", 0.46, 2.39, 0.03], ["Pb", 0.07, -2.64, 0.3], ["Pb", 0.23, 0.58, 2.73], ["O", 0.24, -1.26, -2.56], ["O", -1.26, 1.36, -2.58], ["Ti", -2.73, -1.11, 1.35], ["Pb", -2.44, -0.84, -2.05], ["O", -1.27, -2.0, 2.31], ["O", 1.71, 1.3, -2.56], ["O", 1.63, -1.97, 2.27], ["Pb", 2.83, 1.95, 0.28], ["Pb", 2.64, -0.95, -2.1], ["Ti", 3.09, -1.19, 1.33], ["Pb", -2.67, 2.38, 0.29]]}}}, "notes": {"on all the methods": ["Charges from +5 to −4 were calculated, in a supercell of 60 atoms whose images lie 10.0 Å apart. There, at one mean-value k-point, away from Γ, VASP relaxed 152 defect structures with PBEsol, and then, with r²SCAN, the best at each charge that the defect held. A relaxation stops, often at its first step in the second functional, once it is predicted to gain under 4 meV more in the first or 8 meV in the second (16 after its first step), and that gain is counted. One that runs out of steps may have up to 50 meV left. The size correction (after Kumagai and Oba) uses a static permittivity of 30 to 177 by axis. Of the structures in PBEsol, 72 began from random distortions, at charges of +5, +4, +3, 0, −1, −2, −3 and −4, and 13 of these came to no usable end. Where PBEsol left other forms near the best there, the lowest few were relaxed in r²SCAN too. Last, six in PBEsol began from the best structure of a nearby charge. That stage found no clearly lower state that is counted. Since the first supercell's size can decide between close structures, ten more of them, at charges of +5, +4, +3, −2 and −4, were relaxed in r²SCAN in a larger one too. So was one that came of relaxing a winner's structure at a nearby charge in the first supercell, at a charge of +3. For the charge +5 such a structure lies 0.22 eV (6% of HSE06's gap) below the earlier choice there, and 0.17 eV above it in the first supercell. It takes that one's place in both cells. A structure that was replaced didn't go on to the hybrids, in which it could be the lower.", "Every value leaves out spin–orbit coupling, which in r²SCAN narrows the host's gap by 0.03 eV (1%).", "The host was relaxed with its symmetry kept. On a coarser k-mesh that both codes took, VASP's gap with the supercell's PAW files differs from our DFT code's in HSE06 by −0.056 eV (−1.4%), and in DD-RSH-CAM by +0.013 eV (+0.3%). The conduction-band bottom is set by our DFT code's gap, so depths below it from VASP's cells would change by as much against VASP's own.", "DD-RSH-CAM's share of exact exchange comes from the electronic permittivity in r²SCAN, and wasn't made self-consistent. Fitted to the screening in the random-phase approximation on r²SCAN's bands, its inverse range is 1.40 Å⁻¹.", "The search can still miss a lower structure. In 91 settled defects of a random sample, twelve further random starting structures at each charge that they held lowered the least energy at some Fermi level by over 0.1 eV in 11, in r²SCAN's first supercell. The median of those falls was 0.4 eV (17% of the gap), and the largest 1.9 eV. Counting unstable charges too, 27 of 424 states fell by over 0.1 eV. This record's values include no such further random structures.", "To scale any error here, 0.1 eV is 2.6% of this crystal's gap in HSE06. The tests and other runs of ours that the methods' notes cite mostly used earlier builds of the programs."], "on r²SCAN": ["Aligned by the mean electrostatic potential, HSE06's valence-band top lies 0.43 eV below r²SCAN's, and its conduction-band bottom 0.46 eV above r²SCAN's, whose gap is 2.99 eV with the supercell's settings. Unless it is said below, a deep level stays put while those edges move, so its depth changes by that edge's shift.", "With r²SCAN, VASP also relaxed the states that are stable or nearly so in a larger supercell, of 130 atoms whose images lie 12.8 Å apart, and corrected them likewise. That changed their energies by +0.66 eV at +5, +0.97 eV at +4, +0.64 eV at +3, +0.23 eV at +2, +0.09 eV at +1, −0.07 eV at 0, −0.05 eV at −1, −0.07 eV at −2, −0.17 eV at −3 and −0.19 eV at −4. The results include those changes, while the structures and the relaxation that follows a capture are the first cell's. Any other charge takes the change of the nearest one that was repeated, or of that one's earlier structure where the larger cell chose another. Counting from the valence-band top, and with the structures that the larger cell chose, the first cell alone gave (+5/+4) at 0.14 eV; (+4/0) at 0.61 eV; (0/−2) at 1.80 eV; (−2/−4) at 2.35 eV. Not all of that is settled. A still larger cell might move (+5/0) by up to as much again, either way.", "The level (0/−2) takes more than one electron at once, but there the charge −1 lies 0.04 eV higher, so near that a negative U isn't shown. The level (−2/−4) takes more than one electron at once, but there the charge −3 lies 0.07 eV higher, so near that a negative U isn't shown.", "At a charge of −2, with two unpaired electrons and 64% of the atoms' spin on one Pd, it has 6 O at 2.16 to 2.26 Å, where Zr had 6 O at 2.01 to 2.21 Å. At a charge of 0, it has 6 O at 1.97 to 2.05 Å, where Zr had 6 O at 2.01 to 2.21 Å. At a charge of −4, it has 2 O at 1.99 to 2.02 Å, where Zr had 6 O at 2.01 to 2.21 Å (of which 4 O are now 2.43 to 3.34 Å away), and lies 1.2 Å off the site, and one O atom has moved 0.8 Å off its site. At a charge of +5, with one unpaired electron and 72% of the atoms' spin on three O and one Pb, it has 6 O at 1.96 to 2.05 Å, where Zr had 6 O at 2.01 to 2.21 Å.", "These energies put the crystal 31 meV per atom above its competing phases of other formulas, so it is taken as level with them, which narrows the chemical potentials' range or fixes them.", "At a charge of 0 the defect can capture an electron from the conduction-band bottom, which frees 2.04 eV. The atoms then move, by 8.1 amu^½ Å in mass-weighted distance, and give 1.21 eV to phonons, so the emission peaks at 0.83 eV. Of that relaxation, 0.34 eV is the correction for the cell's size, mostly for the ions' polarisation beyond it. The motion and its forces are only those within the cell. By the forces that set off that motion, the phonons' mean energy is 63 meV. That makes the band 0.65 eV wide at half its height in the cold, and 0.71 eV at 300 K. The two states' parabolas cross 0.14 eV up, which is the classical barrier to capture without light. Any error in HSE06's gap passes into these energies. This capture is at the level (0/−1), 1.84 eV above the valence-band top and 2.04 eV below the conduction-band bottom. That isn't among the levels above, since the state at a charge of −1 misses being stable by 0.04 eV where it comes nearest. In that state, with one unpaired electron and 60% of the atoms' spin on one Pd, it has 6 O at 2.00 to 2.26 Å, where Zr had 6 O at 2.01 to 2.21 Å. Stiff modes rule the phonons' mean energy, and far softer ones the atoms' motion, so that Huang–Rhys factor can't be trusted. This isn't the light of a transition within Pd's own d or f shells, which wasn't calculated. The electron is taken from its band's edge, though by this method it first traps itself in this crystal, by 0.39 eV, which would lower the zero-phonon line by as much. In our tests of an earlier version of this method in GaN, emission peaks were 0.15 to 0.9 eV too low, or 4 to 26% of its gap.", "At a charge of +5, +4, +2 and 0 at least one starting structure didn't settle, or moved atoms too far out for this cell, and is left out. Where Pd has a partly filled d or f shell, its levels are less sure, since r²SCAN misplaces such a shell. At a charge of +5 the search's last stage found a form 1.0 eV lower in PBEsol. It isn't counted, since it moved atoms too far out for this cell, may have distorted the crystal as a whole, or didn't settle in r²SCAN, so such a state isn't ruled out, and the energy and levels at that charge may be off by as much. At a charge of +5 the correction for the cell's size is −1.0 eV. It takes the charge as a point, and hasn't been tested here at so high a charge, so what rests on that state is less sure than usual. The search stops at a charge of +5, though the defect may have more electrons to lose. So a level may be missing, and the formation energy too high where the Fermi level is low. Runs beyond it were made, but some didn't settle or moved atoms too far out for this cell.", "At a charge of +5 a lower form was found that couldn't be counted, so its energy and levels aren't settled.", "These numbers aren't settled, and are only for information. The charges that came out stable are +5, 0, −2 and −4. With the Fermi level at the valence-band top, the formation energy came out at −0.99 eV at a charge of +5, −0.54 eV at +4, −0.20 eV at +3, 0.74 eV at +2 and 0.99 eV at +1. Counted from the valence-band top, the runs put the level (+5/0) at 0.37 eV.", "O₂ is taken as no richer than at 1000 K and 1 bar, and all else is at 0 K. With the Fermi level less than 1.64 eV below the conduction-band bottom its energy is below zero, so it would form until it had pushed the Fermi level back.", "In such a compound of Pb and Ti, HSE06's gap may be too wide as well as too narrow, and the levels' depths err with it. The edges' error also passes into the formation energies of charged states, and of those with a shallow or localised carrier.", "The chemical potentials rest on energies at 0 K in r²SCAN, by our DFT code, of the elements, the host and any competing phases, each relaxed within its symmetry and searched for lower magnetic states in small cells. Those phases were picked from lists of known and predicted crystals by earlier calculations and learned potentials' estimates, so one may have been missed. Unmeasured cells that seem to be only the host with a little of the guest weren't counted.", "The potentials depend on a compound of which our lists have no measured structure. If it isn't really so stable, the defect would usually cost less.", "Only the nearest neighbours are listed, so longer bonds may be left out."], "on HSE06": ["Our DFT code then relaxed the perfect cell and twelve of the defect's structures in HSE06, on the same lattice. The perfect cell's atoms moved by up to 0.04 Å, which gained 0.07 eV, and the defect's structures were given the same moves beforehand. The valence-band top and the gap of 3.92 eV are HSE06's by our DFT code for the crystal's own cell, whose atoms were relaxed likewise, but on a k-mesh and with its symmetry kept. That widened the gap by 0.04 eV.", "At each structure's end our DFT code searched for a lower electronic state, with the net spin free. The atoms were held in that search, so it can miss a state that is lower only once they have moved. For the states that count it found none more than 0.03 eV lower.", "With r²SCAN, VASP also relaxed the states that are stable or nearly so in a larger supercell, of 130 atoms whose images lie 12.8 Å apart, and corrected them likewise. That changed their energies by +0.66 eV at +5, +0.97 eV at +4, +0.64 eV at +3, +0.23 eV at +2, +0.09 eV at +1, −0.07 eV at 0, −0.05 eV at −1, −0.07 eV at −2, −0.17 eV at −3 and −0.19 eV at −4. HSE06 wasn't run in that cell, and its energies at those charges are given the same changes. A still larger cell might move a level by up to as much again, either way. Any other charge takes the change of the nearest one that was repeated, or of that one's earlier structure where the larger cell chose another.", "Its levels in HSE06 aren't settled, since not every run finished soundly.", "Counting from the valence-band top, the study from r²SCAN's energies, in HSE06's gap of 3.88 eV on r²SCAN's structure, has (+5/0) at 0.37 eV; (0/−2) at 1.80 eV; (−2/−4) at 2.29 eV. Not all of that study's levels are settled.", "These further numbers aren't settled. A state at a charge of +4 isn't counted, since another spin lies well below it, for which there is no sound result. A state at a charge of +4 isn't counted, since in the hybrid even the atoms far from the defect moved a long way. If they are counted, then by HSE06's own states, at +5, +4, +3, +2, +1, 0, −1, −2, −3 and −4, (+5/0) lies 0.31 eV above the valence-band top, (0/−2) lies 1.58 eV above the valence-band top, (−2/−3) lies 1.74 eV below the conduction-band bottom, (−3/−4) lies 1.48 eV below the conduction-band bottom, the uncounted state at a charge of +4 misses being stable by 0.52 eV and the uncounted state at a charge of +4 misses being stable by 0.21 eV."], "on DD-RSH-CAM": ["Our DFT code then relaxed the perfect cell and twelve of the defect's structures in DD-RSH-CAM, on the same lattice. The perfect cell's atoms moved by up to 0.06 Å, which gained 0.17 eV, and the defect's structures were given the same moves beforehand. The valence-band top and the gap of 4.42 eV are DD-RSH-CAM's by our DFT code for the crystal's own cell, whose atoms were relaxed likewise, but on a k-mesh and with its symmetry kept. That widened the gap by 0.05 eV. DD-RSH-CAM's share of exact exchange falls from 100% at short range to 16% at long range, which is the inverse of the crystal's electronic permittivity, and is half way between at 0.3 Å. Where a band edge is made of d levels whose shell isn't full, DD-RSH-CAM's gap can be far too wide: by 1 to 3 eV in the monoxides from MnO to NiO (Liu et al., 2020, J. Phys.: Condens. Matter 32, 015502). In our tests it is 0.7 eV too wide in TiO₂, whose shell is empty, and in LiCoO₂, whose cobalt has no moment, it is 6.5 eV where HSE06 gives 4.2.", "The study in r²SCAN has these doubts. At a charge of +5 a lower form was found that couldn't be counted, so its energy and levels aren't settled. The hybrid started only from its structures, so a level beside a charge of +5 isn't settled here either.", "At each structure's end our DFT code searched for a lower electronic state, with the net spin free. The atoms were held in that search, so it can miss a state that is lower only once they have moved. For the states that count it found none more than 0.03 eV lower.", "With r²SCAN, VASP also relaxed the states that are stable or nearly so in a larger supercell, of 130 atoms whose images lie 12.8 Å apart, and corrected them likewise. That changed their energies by +0.66 eV at +5, +0.97 eV at +4, +0.64 eV at +3, +0.23 eV at +2, +0.09 eV at +1, −0.07 eV at 0, −0.05 eV at −1, −0.07 eV at −2, −0.17 eV at −3 and −0.19 eV at −4. DD-RSH-CAM wasn't run in that cell, and its energies at those charges are given the same changes. A still larger cell might move a level by up to as much again, either way. Any other charge takes the change of the nearest one that was repeated, or of that one's earlier structure where the larger cell chose another.", "As the Fermi level rises through the gap, the defect's charge seems to go from +5 to 0, then −2, then −3, then −4. (+5/0) isn't settled, and came out 0.55 eV above the valence-band top and 3.87 eV below the conduction-band bottom. It takes more than one electron at once (negative U), and there the charge +4 lies 0.29 eV higher, +3 lies 0.61 eV higher, +2 lies 0.05 eV higher and +1 lies 0.18 eV higher. (0/−2) lies 1.44 eV above the valence-band top and 2.97 eV below the conduction-band bottom. It takes more than one electron at once (negative U), and there the charge −1 lies 0.16 eV higher. (−2/−3) lies 2.54 eV above the valence-band top and 1.88 eV below the conduction-band bottom. (−3/−4) lies 2.92 eV above the valence-band top and 1.50 eV below the conduction-band bottom.", "Counting from the valence-band top, the study from r²SCAN's energies, in HSE06's gap of 3.9 eV, has (+5/0) at 0.37 eV; (0/−2) at 1.80 eV; (−2/−4) at 2.29 eV. That puts (+5/0) 3.51 eV, (0/−2) 2.08 eV and (−2/−4) 1.59 eV below HSE06's conduction-band bottom. Not all of that study's levels are settled.", "At a charge of −2, with two unpaired electrons and 71% of the atoms' spin on one Pd, it has 6 O at 2.17 to 2.28 Å, where Zr had 6 O at 1.99 to 2.24 Å. At a charge of −3, with one unpaired electron and 70% of the atoms' spin on one Pd, it has 2 O at 1.98 Å, where Zr had 6 O at 1.99 to 2.24 Å (of which 4 O are now 2.43 to 3.33 Å away), and lies 1.1 Å off the site. At a charge of 0, it has 6 O at 1.93 to 2.06 Å, where Zr had 6 O at 1.99 to 2.24 Å, and lies 0.3 Å off the site. At a charge of −4, it has 2 O at 1.97 to 2.00 Å, where Zr had 6 O at 1.99 to 2.24 Å (of which 4 O are now 2.50 to 3.42 Å away), and lies 1.2 Å off the site, and one O atom has moved 0.7 Å away from the defect's site. At a charge of +5, with one unpaired electron and 86% of the atoms' spin on three O and one Pb, it has 6 O at 1.92 to 2.04 Å, where Zr had 6 O at 1.99 to 2.24 Å, and 3 O atoms have moved 0.6 to 0.8 Å off their sites.", "At a charge of +2 it can rearrange, but the best such structure that was found misses being stable by 0.05 eV where it comes nearest: it has 6 O at 1.92 to 2.05 Å, where Zr had 6 O at 1.99 to 2.24 Å, and lies 0.3 Å off the site, and one Pb atom has moved 0.9 Å towards the defect's site.", "The defect's own relaxation in DD-RSH-CAM gained 0.33 eV at +5, 0.58 eV at +4, 0.43 eV at +3, 1.05 eV at +2, 0.45 eV at +1, 0.09 eV at 0, 0.16 eV at −1, 0.22 eV at −2, 0.40 eV at −3 and 0.27 eV at −4.", "At a charge of −3 the defect can capture a hole from the valence-band top, which frees 2.54 eV. The atoms then move, by 16.5 amu^½ Å in mass-weighted distance, and give 2.05 eV to phonons, so the emission peaks at 0.49 eV. Of that relaxation, 0.35 eV is the correction for the cell's size, mostly for the ions' polarisation beyond it. The motion and its forces are only those within the cell. Any error in DD-RSH-CAM's gap passes into these energies. So this capture's relaxation may include a step from one well to another, which one pair of parabolas doesn't describe, and no phonon energy, Huang–Rhys factor, barrier or width is given. This isn't the light of a transition within Pd's own d or f shells, which wasn't calculated. By these energies so much of what the capture frees goes to phonons that it would hardly give light, so its peak is only for information. This hybrid's light, as it's calculated here, wasn't checked against measurement.", "At a charge of +5, +4, +2 and 0 at least one starting structure didn't settle, or moved atoms too far out for this cell, and is left out. Where Pd has a partly filled d or f shell, its levels are less sure, since its starting structures and spins come from semilocal functionals, and a hybrid too can misplace such a shell. At a charge of +5 the search's last stage found a form 1.0 eV lower in PBEsol. It isn't counted, since it moved atoms too far out for this cell, may have distorted the crystal as a whole, or didn't settle in r²SCAN, so such a state isn't ruled out, and the energy and levels at that charge may be off by as much. At a charge of +5 the correction for the cell's size is −1.2 eV. It takes the charge as a point, and hasn't been tested here at so high a charge, so what rests on that state is less sure than usual. The search stops at a charge of +5, though the defect may have more electrons to lose. So a level may be missing where the Fermi level is low. Runs beyond it were made, but some didn't settle or moved atoms too far out for this cell.", "The search can miss holes that are trapped on separate anions, and the hybrid was given a further start for them only where its notes say so, on one choice of atoms. So a state with several holes may lie lower than any here, by some tenths of an eV or more, which would move or add levels on the valence band's side.", "Only the nearest neighbours are listed, so longer bonds may be left out."]}, "run_times": ["HSE06 single point, with a search for lower states, in our DFT code (60 atoms): 232 s on 8 vCPUs (AMD EPYC).", "HSE06 relaxation, with a search for lower states, in our DFT code, 13 runs (60 atoms): 218 to 3,984 s each on 8 vCPUs (AMD EPYC, Intel Xeon).", "HSE06 band edges of the host in our DFT code (10 atoms): 26 s on 16 vCPUs (AMD EPYC).", "HSE06 relaxation of the host's own cell in our DFT code (10 atoms): 149 s on 8 vCPUs (Intel Xeon).", "HSE06 band edges of the host in our DFT code (10 atoms): 80 s on 8 vCPUs (Intel Xeon).", "DD-RSH-CAM single point, with a search for lower states, in our DFT code, 2 runs (60 atoms): 562 to 2,406 s each on 8 vCPUs (AMD EPYC, Intel Xeon).", "DD-RSH-CAM relaxation, with a search for lower states, in our DFT code, 15 runs (60 atoms): 348 to 6,456 s each on 8 vCPUs (AMD EPYC, Intel Xeon).", "DD-RSH-CAM band edges of the host in our DFT code (10 atoms): 46 s on 16 vCPUs (AMD EPYC).", "DD-RSH-CAM relaxation of the host's own cell in our DFT code (10 atoms): 126 s on 8 vCPUs (AMD EPYC).", "DD-RSH-CAM band edges of the host in our DFT code (10 atoms): 94 s on 8 vCPUs (AMD EPYC).", "r²SCAN single point, with a search for lower states, in our DFT code, 5 runs (60 atoms): 42 to 183 s each on 8 vCPUs (AMD EPYC, Intel Xeon).", "r²SCAN single point of a reference in our DFT code, 2 runs (1 to 2 atoms): 3 to 8 s each on 8 vCPUs (AMD EPYC)."]}